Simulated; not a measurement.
{"material": "amorphous Sc₀.₉Si₀.₁O₁.₅₅ on 3C-SiC", "family": "amorphous insulators on silicon, germanium and other cubic channels", "design": {"channel": "3C-SiC", "host": "Sc", "guest": "Si", "share": 0.1, "nitrogen": 0}, "what": "one periodic stack of partly crystallised Sc₀.₉Si₀.₁O₁.₅₅ and 3C-SiC(001), with two interfaces", "formula": "Sc30C60O71Si73", "method": "A stack is periodic, with two abrupt interfaces on 3C-SiC(001), and has no native oxide, interlayer, hydrogen or fixed charge. Both of the channel's faces end in Si. The insulator has just enough extra anions to take the electrons of the faces' cut bonds. The insulator was melted and quenched between the faces by the learned potential PET-MAD, with every mass set to 25 u, under restraints that keep the channel whole, its back bonds free of anions, the anions apart and the film unpolarised. Then r²SCAN relaxed it for up to about eight steps at one k-point, with the channel's inner planes held, and lined up the two sides by the potentials at their atoms. The insulator's edges are medians over 6 cells of the glass alone, which PET-MAD quenched and r²SCAN relaxed. They are from PBE0 with 1/ε∞ of exact exchange, in one snapshot of PET-MAD's zero-point and 300 K vibrations. The channel's edges are HSE06's at r²SCAN's lattice, with the valence edge raised as spin–orbit coupling raises r²SCAN's. The code is our DFT code, but for the channel's lattice and spin–orbit shift and the glass's ε∞, which are VASP's.", "check_against_measurements": {"summary": "This method failed its check, against internal photoemission from one group on 12 channels and photoemission from seven groups on silicon. Between channels, a change in the insulator's conduction edge over the channel's valence edge was 0.68 eV off (root mean square), where 0.5 was allowed and predicting no change gives 0.70. A change of insulator was 0.69 eV off for electrons, against 0.64, and 0.87 for holes, against 0.92. Without silica, both were about twice as far off as predicting no change. Against internal photoemission, the conduction edges of insulators other than silica lay 0.5 eV too low on silicon, on average, and 0.5 eV too high on germanium. Barriers for holes were 0.7 eV too high on average, and Al₂O₃'s and HfO₂'s on silicon 0.9 to 2.3 eV too high. Nine of the alloy channels weren't compared, SiGe among them. The channel's gap, which the barrier for electrons subtracts, is unchecked, as are the density, the permittivity and the bonds.", "properties": {}}, "caveats": ["The potential feels no long-range field, and it sets where the ions near the interface end up, and so the interface's dipole. Melting eight pairs again in r²SCAN moved their mean barriers by up to 0.7 eV, and the standard errors leave that out.", "A stack has a gap if r²SCAN gives it over 0.3 eV at its one k-point. The others are averaged in, and the mean is unsound if they are the majority.", "By our own rule, a cell is partly crystallised if its cations' strongest Bragg peak is over half a perfect crystal's. Glassy ones have 0.15 to 0.4 of it, and some lie between.", "The hybrid's gaps of these glasses can miss those of real films by about 2 eV either way. Silica's is 9.9 eV against a measured 8.9 (Afanas'ev and Stesmans, 2000)."], "this_stack": {"electron_barrier_ev": 2.873, "hole_barrier_ev": 1.072, "r2scan_gap_at_one_k_point_ev": 2.619}, "mean_of_all_stacks": {"electron_barrier_ev": 2.749, "hole_barrier_ev": 1.195, "percent_with_a_gap": 100.0}, "partly_crystallised": true, "strongest_bragg_peak_of_the_cations": 0.584, "mean_atom_of_the_channel_faces": {"bonds_to_insulator_anions": 2.0, "bonds_to_insulator_cations": 0.0, "bonds_along_the_face": 0.0, "share_with_under_four_bonds": 0.0}, "largest_force_left_ev_angstrom": 0.087, "quench_ps": 13.8, "structure_from_learned_potential": {"lattice_angstrom": [[8.708, 4.354, 0.0], [-4.354, 8.708, 0.0], [0.0, 0.0, 29.16]], "sites_fractional": [["Si", 0.0164, 0.0111, 0.4508], ["Si", 0.2925, 0.0987, 0.4408], ["Si", 0.2031, 0.3996, 0.4411], ["Si", 0.4751, 0.5064, 0.4484], ["Si", 0.3843, 0.7993, 0.443], ["Si", 0.6724, 0.8773, 0.4563], ["Si", 0.5697, 0.197, 0.4521], ["Si", 0.9283, 0.3064, 0.4525], ["Si", 0.8334, 0.6029, 0.4527], ["Si", 0.1107, 0.7066, 0.4435], ["C", 0.2487, 0.2501, 0.4058], ["C", 0.3453, 0.9489, 0.4067], ["C", 0.4444, 0.65, 0.4088], ["C", 0.5488, 0.3541, 0.4138], ["C", 0.6498, 0.0471, 0.4183], ["C", 0.7487, 0.7446, 0.4157], ["C", 0.8586, 0.4498, 0.4139], ["C", 0.9531, 0.1536, 0.413], ["C", 0.0494, 0.8575, 0.4107], ["C", 0.1529, 0.5536, 0.4078], ["Si", 0.0971, 0.1997, 0.3717], ["Si", 0.1962, 0.9006, 0.3712], ["Si", 0.2998, 0.6003, 0.3707], ["Si", 0.4022, 0.3014, 0.3721], ["Si", 0.5014, 0.999, 0.3737], ["Si", 0.6013, 0.6974, 0.3741], ["Si", 0.7029, 0.4009, 0.3759], ["Si", 0.7997, 0.1002, 0.3767], ["Si", 0.8974, 0.8022, 0.3748], ["Si", 0.0005, 0.5001, 0.3726], ["C", 0.15, 0.05, 0.336], ["C", 0.45, 0.15, 0.336], ["C", 0.35, 0.45, 0.336], ["C", 0.65, 0.55, 0.336], ["C", 0.55, 0.85, 0.336], ["C", 0.85, 0.95, 0.336], ["C", 0.75, 0.25, 0.336], ["C", 0.05, 0.35, 0.336], ["C", 0.95, 0.65, 0.336], ["C", 0.25, 0.75, 0.336], ["Si", 0.0, 0.0, 0.2986], ["Si", 0.3, 0.1, 0.2986], ["Si", 0.2, 0.4, 0.2986], ["Si", 0.5, 0.5, 0.2986], ["Si", 0.4, 0.8, 0.2986], ["Si", 0.7, 0.9, 0.2986], ["Si", 0.6, 0.2, 0.2986], ["Si", 0.9, 0.3, 0.2986], ["Si", 0.8, 0.6, 0.2986], ["Si", 0.1, 0.7, 0.2986], ["C", 0.25, 0.25, 0.2613], ["C", 0.35, 0.95, 0.2613], ["C", 0.45, 0.65, 0.2613], ["C", 0.55, 0.35, 0.2613], ["C", 0.65, 0.05, 0.2613], ["C", 0.75, 0.75, 0.2613], ["C", 0.85, 0.45, 0.2613], ["C", 0.95, 0.15, 0.2613], ["C", 0.05, 0.85, 0.2613], ["C", 0.15, 0.55, 0.2613], ["Si", 0.1, 0.2, 0.224], ["Si", 0.2, 0.9, 0.224], ["Si", 0.3, 0.6, 0.224], ["Si", 0.4, 0.3, 0.224], ["Si", 0.5, 1.0, 0.224], ["Si", 0.6, 0.7, 0.224], ["Si", 0.7, 0.4, 0.224], ["Si", 0.8, 0.1, 0.224], ["Si", 0.9, 0.8, 0.224], ["Si", 1.0, 0.5, 0.224], ["C", 0.15, 0.05, 0.1866], ["C", 0.45, 0.15, 0.1866], ["C", 0.35, 0.45, 0.1866], ["C", 0.65, 0.55, 0.1866], ["C", 0.55, 0.85, 0.1866], ["C", 0.85, 0.95, 0.1866], ["C", 0.75, 0.25, 0.1866], ["C", 0.05, 0.35, 0.1866], ["C", 0.95, 0.65, 0.1866], ["C", 0.25, 0.75, 0.1866], ["Si", 0.0, 0.0, 0.1493], ["Si", 0.3, 0.1, 0.1493], ["Si", 0.2, 0.4, 0.1493], ["Si", 0.5, 0.5, 0.1493], ["Si", 0.4, 0.8, 0.1493], ["Si", 0.7, 0.9, 0.1493], ["Si", 0.6, 0.2, 0.1493], ["Si", 0.9, 0.3, 0.1493], ["Si", 0.8, 0.6, 0.1493], ["Si", 0.1, 0.7, 0.1493], ["C", 0.25, 0.25, 0.112], ["C", 0.35, 0.95, 0.112], ["C", 0.45, 0.65, 0.112], ["C", 0.55, 0.35, 0.112], ["C", 0.65, 0.05, 0.112], ["C", 0.75, 0.75, 0.112], ["C", 0.85, 0.45, 0.112], ["C", 0.95, 0.15, 0.112], ["C", 0.05, 0.85, 0.112], ["C", 0.15, 0.55, 0.112], ["Si", 0.0999, 0.2008, 0.076], ["Si", 0.1988, 0.8999, 0.0759], ["Si", 0.2952, 0.5986, 0.0738], ["Si", 0.4004, 0.2991, 0.0738], ["Si", 0.5044, 0.9992, 0.074], ["Si", 0.5998, 0.6986, 0.076], ["Si", 0.6993, 0.4005, 0.0754], ["Si", 0.7942, 0.1012, 0.0735], ["Si", 0.8989, 0.8013, 0.0736], ["Si", 0.0048, 0.5005, 0.0737], ["C", 0.1477, 0.0501, 0.0397], ["C", 0.4586, 0.1471, 0.0345], ["C", 0.3427, 0.4483, 0.0353], ["C", 0.6496, 0.5505, 0.0387], ["C", 0.5486, 0.8444, 0.0381], ["C", 0.8386, 0.951, 0.0341], ["C", 0.7473, 0.2546, 0.0364], ["C", 0.0527, 0.3472, 0.0375], ["C", 0.9566, 0.6517, 0.0345], ["C", 0.2457, 0.7524, 0.0372], ["Si", 0.9917, 0.0189, 0.0031], ["Si", 0.3028, 0.0851, 0.0036], ["Si", 0.2022, 0.3671, 0.9963], ["Si", 0.494, 0.5119, 0.0026], ["Si", 0.3977, 0.7982, 0.0018], ["Si", 0.6926, 0.8671, 0.9965], ["Si", 0.5991, 0.2303, 0.9952], ["Si", 0.9009, 0.3037, 0.0018], ["Si", 0.8033, 0.5892, 0.0023], ["Si", 0.097, 0.7315, 0.9966], ["O", 0.1532, 0.6884, 0.9465], ["O", 0.3048, 0.3656, 0.7432], ["Sc", 0.576, 0.47, 0.6464], ["O", 0.4204, 0.1439, 0.4718], ["O", 0.3057, 0.9037, 0.7756], ["O", 0.0853, 0.1272, 0.7755], ["Si", 0.65, 0.0338, 0.9135], ["O", 0.5274, 0.7788, 0.5876], ["Sc", 0.4914, 0.3782, 0.5363], ["O", 0.0754, 0.3631, 0.4731], ["O", 0.3673, 0.1186, 0.7013], ["O", 0.0685, 0.0252, 0.8728], ["O", 0.5716, 0.9586, 0.6581], ["Sc", 0.9671, 0.3076, 0.6457], ["O", 0.6177, 0.7792, 0.7491], ["O", 0.5413, 0.2674, 0.6555], ["O", 0.5131, 0.8457, 0.4737], ["O", 0.7581, 0.7259, 0.9733], ["O", 0.0473, 0.7819, 0.6666], ["O", 0.0424, 0.8862, 0.9728], ["O", 0.8043, 0.449, 0.6556], ["O", 0.3116, 0.7918, 0.6928], ["O", 0.8507, 0.4469, 0.9745], ["Sc", 0.9035, 0.9355, 0.8443], ["Sc", 0.1793, 0.2103, 0.7181], ["O", 0.8611, 0.1394, 0.6667], ["O", 0.088, 0.0315, 0.6953], ["O", 0.2769, 0.2186, 0.8377], ["O", 0.0524, 0.4287, 0.8395], ["O", 0.347, 0.9739, 0.6088], ["Sc", 0.3534, 0.1754, 0.6291], ["O", 0.6207, 0.242, 0.5028], ["O", 0.8378, 0.9261, 0.7169], ["Sc", 0.1437, 0.8577, 0.7263], ["O", 0.1449, 0.4302, 0.9503], ["O", 0.0729, 0.9162, 0.5906], ["O", 0.8192, 0.9723, 0.5903], ["O", 0.0638, 0.7299, 0.8587], ["Sc", 0.0677, 0.208, 0.8356], ["O", 0.3373, 0.4313, 0.4724], ["O", 0.5242, 0.5607, 0.4979], ["O", 0.7158, 0.2387, 0.7446], ["O", 0.98, 0.3124, 0.7193], ["Sc", 0.8077, 0.431, 0.7257], ["Sc", 0.3341, 0.4074, 0.8135], ["Si", 0.7853, 0.7875, 0.7412], ["Sc", 0.3749, 0.0384, 0.8282], ["O", 0.3035, 0.5578, 0.8601], ["Si", 0.5099, 0.9324, 0.6055], ["O", 0.8645, 0.2736, 0.5018], ["O", 0.9506, 0.1604, 0.9747], ["O", 0.1651, 0.055, 0.4727], ["Sc", 0.9438, 0.6127, 0.6443], ["O", 0.79, 0.5131, 0.7902], ["O", 0.5726, 0.065, 0.5769], ["O", 0.7328, 0.8495, 0.508], ["O", 0.5404, 0.3766, 0.9736], ["Sc", 0.2164, 0.4677, 0.6109], ["O", 0.1086, 0.5148, 0.6719], ["O", 0.1943, 0.6485, 0.5845], ["O", 0.1747, 0.2559, 0.6465], ["O", 0.8578, 0.7914, 0.7934], ["O", 0.3349, 0.9392, 0.9738], ["Sc", 0.2716, 0.7279, 0.8166], ["O", 0.533, 0.3676, 0.8044], ["Sc", 0.5884, 0.5692, 0.7758], ["O", 0.3529, 0.328, 0.5796], ["O", 0.6016, 0.9249, 0.9535], ["Sc", 0.9293, 0.8411, 0.5502], ["Sc", 0.9697, 0.6048, 0.8051], ["O", 0.6613, 0.1675, 0.9479], ["Sc", 0.648, 0.6767, 0.5454], ["O", 0.3813, 0.5243, 0.6547], ["Sc", 0.1611, 0.8699, 0.9049], ["Sc", 0.2745, 0.5655, 0.712], ["Sc", 0.1355, 0.5391, 0.8945], ["Sc", 0.5013, 0.2671, 0.7291], ["O", 0.7966, 0.2464, 0.5868], ["O", 0.5583, 0.078, 0.8691], ["O", 0.5149, 0.0854, 0.7763], ["Sc", 0.2205, 0.8053, 0.6214], ["O", 0.7905, 0.9658, 0.8967], ["O", 0.9254, 0.9952, 0.4962], ["O", 0.1257, 0.6715, 0.7646], ["O", 0.2484, 0.7513, 0.4724], ["O", 0.9787, 0.6706, 0.4755], ["Sc", 0.6879, 0.1308, 0.6336], ["Sc", 0.7692, 0.1077, 0.5371], ["O", 0.8396, 0.6733, 0.5817], ["O", 0.6232, 0.4802, 0.5769], ["Sc", 0.9544, 0.9592, 0.6468], ["O", 0.8383, 0.6535, 0.7124], ["O", 0.2594, 0.2189, 0.9744], ["Sc", 0.6549, 0.1937, 0.8116], ["O", 0.3238, 0.8714, 0.8666], ["O", 0.592, 0.4707, 0.7176], ["O", 0.007, 0.437, 0.5923], ["Sc", 0.8382, 0.4275, 0.5557], ["O", 0.4477, 0.6552, 0.9753], ["Sc", 0.4584, 0.9267, 0.7228], ["O", 0.8488, 0.1166, 0.8154], ["O", 0.7735, 0.5488, 0.5001], ["O", 0.3881, 0.6042, 0.7769], ["Sc", 0.8969, 0.1225, 0.7392]]}, "structure_after_r2scan": {"lattice_angstrom": [[8.708, 4.354, 0.0], [-4.354, 8.708, 0.0], [0.0, 0.0, 29.16]], "sites_fractional": [["Si", 0.0181, 0.0106, 0.4502], ["Si", 0.2947, 0.0994, 0.4409], ["Si", 0.2054, 0.4008, 0.441], ["Si", 0.4785, 0.5058, 0.4487], ["Si", 0.3869, 0.7997, 0.4432], ["Si", 0.6759, 0.8753, 0.4568], ["Si", 0.5735, 0.1944, 0.4518], ["Si", 0.9299, 0.3063, 0.4523], ["Si", 0.8356, 0.6014, 0.4529], ["Si", 0.1128, 0.7066, 0.443], ["C", 0.25, 0.2506, 0.4059], ["C", 0.3466, 0.9491, 0.4068], ["C", 0.4462, 0.6497, 0.409], ["C", 0.5504, 0.3531, 0.4139], ["C", 0.6518, 0.0457, 0.4179], ["C", 0.7504, 0.7434, 0.4157], ["C", 0.8594, 0.4494, 0.4137], ["C", 0.9539, 0.1533, 0.4128], ["C", 0.0509, 0.857, 0.4103], ["C", 0.1542, 0.5537, 0.4075], ["Si", 0.0982, 0.2001, 0.372], ["Si", 0.1976, 0.9012, 0.3713], ["Si", 0.3012, 0.6006, 0.3709], ["Si", 0.4032, 0.3015, 0.3725], ["Si", 0.5025, 0.9989, 0.374], ["Si", 0.6022, 0.6976, 0.3744], ["Si", 0.7036, 0.4008, 0.3761], ["Si", 0.8004, 0.1, 0.3768], ["Si", 0.8983, 0.8017, 0.375], ["Si", 0.0013, 0.5001, 0.3728], ["C", 0.15, 0.05, 0.336], ["C", 0.45, 0.15, 0.336], ["C", 0.35, 0.45, 0.336], ["C", 0.65, 0.55, 0.336], ["C", 0.55, 0.85, 0.336], ["C", 0.85, 0.95, 0.336], ["C", 0.75, 0.25, 0.336], ["C", 0.05, 0.35, 0.336], ["C", 0.95, 0.65, 0.336], ["C", 0.25, 0.75, 0.336], ["Si", 0.0, 0.0, 0.2986], ["Si", 0.3, 0.1, 0.2986], ["Si", 0.2, 0.4, 0.2986], ["Si", 0.5, 0.5, 0.2986], ["Si", 0.4, 0.8, 0.2986], ["Si", 0.7, 0.9, 0.2986], ["Si", 0.6, 0.2, 0.2986], ["Si", 0.9, 0.3, 0.2986], ["Si", 0.8, 0.6, 0.2986], ["Si", 0.1, 0.7, 0.2986], ["C", 0.25, 0.25, 0.2613], ["C", 0.35, 0.95, 0.2613], ["C", 0.45, 0.65, 0.2613], ["C", 0.55, 0.35, 0.2613], ["C", 0.65, 0.05, 0.2613], ["C", 0.75, 0.75, 0.2613], ["C", 0.85, 0.45, 0.2613], ["C", 0.95, 0.15, 0.2613], ["C", 0.05, 0.85, 0.2613], ["C", 0.15, 0.55, 0.2613], ["Si", 0.1, 0.2, 0.224], ["Si", 0.2, 0.9, 0.224], ["Si", 0.3, 0.6, 0.224], ["Si", 0.4, 0.3, 0.224], ["Si", 0.5, 1.0, 0.224], ["Si", 0.6, 0.7, 0.224], ["Si", 0.7, 0.4, 0.224], ["Si", 0.8, 0.1, 0.224], ["Si", 0.9, 0.8, 0.224], ["Si", 1.0, 0.5, 0.224], ["C", 0.15, 0.05, 0.1866], ["C", 0.45, 0.15, 0.1866], ["C", 0.35, 0.45, 0.1866], ["C", 0.65, 0.55, 0.1866], ["C", 0.55, 0.85, 0.1866], ["C", 0.85, 0.95, 0.1866], ["C", 0.75, 0.25, 0.1866], ["C", 0.05, 0.35, 0.1866], ["C", 0.95, 0.65, 0.1866], ["C", 0.25, 0.75, 0.1866], ["Si", 0.0, 0.0, 0.1493], ["Si", 0.3, 0.1, 0.1493], ["Si", 0.2, 0.4, 0.1493], ["Si", 0.5, 0.5, 0.1493], ["Si", 0.4, 0.8, 0.1493], ["Si", 0.7, 0.9, 0.1493], ["Si", 0.6, 0.2, 0.1493], ["Si", 0.9, 0.3, 0.1493], ["Si", 0.8, 0.6, 0.1493], ["Si", 0.1, 0.7, 0.1493], ["C", 0.25, 0.25, 0.112], ["C", 0.35, 0.95, 0.112], ["C", 0.45, 0.65, 0.112], ["C", 0.55, 0.35, 0.112], ["C", 0.65, 0.05, 0.112], ["C", 0.75, 0.75, 0.112], ["C", 0.85, 0.45, 0.112], ["C", 0.95, 0.15, 0.112], ["C", 0.05, 0.85, 0.112], ["C", 0.15, 0.55, 0.112], ["Si", 0.1002, 0.2002, 0.0758], ["Si", 0.199, 0.8998, 0.0758], ["Si", 0.2956, 0.5985, 0.0738], ["Si", 0.4005, 0.2989, 0.0735], ["Si", 0.5047, 0.999, 0.0739], ["Si", 0.6, 0.6986, 0.0757], ["Si", 0.6994, 0.4001, 0.0754], ["Si", 0.7948, 0.1006, 0.0734], ["Si", 0.8995, 0.8006, 0.0733], ["Si", 0.0051, 0.5001, 0.0736], ["C", 0.1484, 0.0495, 0.0395], ["C", 0.459, 0.1466, 0.0345], ["C", 0.3432, 0.4482, 0.0355], ["C", 0.65, 0.5499, 0.0389], ["C", 0.5496, 0.8448, 0.0378], ["C", 0.8395, 0.9501, 0.0341], ["C", 0.7475, 0.2539, 0.0367], ["C", 0.053, 0.3467, 0.0376], ["C", 0.9579, 0.6509, 0.0345], ["C", 0.2466, 0.7523, 0.0374], ["Si", 0.9926, 0.0166, 0.0028], ["Si", 0.3032, 0.0858, 0.0034], ["Si", 0.2022, 0.3677, 0.9966], ["Si", 0.4949, 0.5105, 0.0028], ["Si", 0.3986, 0.7969, 0.002], ["Si", 0.6946, 0.8663, 0.9964], ["Si", 0.6004, 0.2295, 0.9955], ["Si", 0.9012, 0.3027, 0.002], ["Si", 0.8041, 0.5881, 0.0025], ["Si", 0.0995, 0.7305, 0.9964], ["O", 0.1629, 0.6887, 0.947], ["O", 0.3317, 0.3588, 0.7453], ["Sc", 0.6041, 0.4623, 0.6481], ["O", 0.4233, 0.1443, 0.4714], ["O", 0.3317, 0.8973, 0.7757], ["O", 0.1131, 0.1227, 0.7769], ["Si", 0.6646, 0.0341, 0.914], ["O", 0.5505, 0.7744, 0.5906], ["Sc", 0.5116, 0.375, 0.5371], ["O", 0.077, 0.3644, 0.4724], ["O", 0.3934, 0.113, 0.7023], ["O", 0.0905, 0.0228, 0.8742], ["O", 0.5967, 0.9547, 0.6598], ["Sc", 0.9961, 0.307, 0.6472], ["O", 0.6457, 0.7735, 0.7499], ["O", 0.5707, 0.2606, 0.6573], ["O", 0.5161, 0.8455, 0.4735], ["O", 0.7586, 0.7238, 0.9736], ["O", 0.0762, 0.7771, 0.6656], ["O", 0.0439, 0.8838, 0.9728], ["O", 0.8293, 0.4455, 0.6573], ["O", 0.3403, 0.7827, 0.6929], ["O", 0.8504, 0.4457, 0.975], ["Sc", 0.9242, 0.9364, 0.8463], ["Sc", 0.2063, 0.2039, 0.7195], ["O", 0.895, 0.136, 0.6662], ["O", 0.1143, 0.0239, 0.6974], ["O", 0.3018, 0.2153, 0.8389], ["O", 0.0767, 0.4266, 0.8401], ["O", 0.3701, 0.9685, 0.6112], ["Sc", 0.3821, 0.1698, 0.6308], ["O", 0.6286, 0.2333, 0.5025], ["O", 0.8611, 0.9222, 0.7156], ["Sc", 0.1722, 0.8479, 0.726], ["O", 0.1438, 0.4317, 0.9509], ["O", 0.0958, 0.8965, 0.588], ["O", 0.8435, 0.9724, 0.5911], ["O", 0.0917, 0.7263, 0.8584], ["Sc", 0.0927, 0.2062, 0.8367], ["O", 0.3389, 0.4351, 0.4722], ["O", 0.5351, 0.5563, 0.4978], ["O", 0.7431, 0.2316, 0.7448], ["O", 0.0073, 0.3071, 0.7204], ["Sc", 0.8339, 0.4241, 0.7275], ["Sc", 0.3629, 0.403, 0.8154], ["Si", 0.813, 0.785, 0.7417], ["Sc", 0.3973, 0.035, 0.8277], ["O", 0.3277, 0.5535, 0.862], ["Si", 0.5333, 0.9282, 0.6077], ["O", 0.8708, 0.2729, 0.5022], ["O", 0.9505, 0.1592, 0.9754], ["O", 0.1664, 0.0555, 0.4721], ["Sc", 0.9665, 0.6092, 0.6462], ["O", 0.8162, 0.5092, 0.7916], ["O", 0.5944, 0.0612, 0.5792], ["O", 0.737, 0.844, 0.5083], ["O", 0.5411, 0.3754, 0.9739], ["Sc", 0.2445, 0.4591, 0.612], ["O", 0.1334, 0.5105, 0.6724], ["O", 0.2493, 0.6355, 0.5837], ["O", 0.2003, 0.2485, 0.6477], ["O", 0.8865, 0.7932, 0.7938], ["O", 0.3371, 0.9391, 0.9736], ["Sc", 0.2971, 0.7232, 0.8178], ["O", 0.5614, 0.3628, 0.8054], ["Sc", 0.616, 0.5657, 0.7773], ["O", 0.3785, 0.3191, 0.5809], ["O", 0.609, 0.9236, 0.9521], ["Sc", 0.9413, 0.8383, 0.5495], ["Sc", 0.9948, 0.6042, 0.805], ["O", 0.6651, 0.1674, 0.9485], ["Sc", 0.6627, 0.6705, 0.5464], ["O", 0.4073, 0.5066, 0.6579], ["Sc", 0.1845, 0.8689, 0.9061], ["Sc", 0.3008, 0.5566, 0.7136], ["Sc", 0.1552, 0.5386, 0.8944], ["Sc", 0.5276, 0.2615, 0.7299], ["O", 0.8135, 0.2466, 0.5874], ["O", 0.579, 0.0759, 0.8683], ["O", 0.5403, 0.0813, 0.7764], ["Sc", 0.2495, 0.7949, 0.6199], ["O", 0.8094, 0.9713, 0.899], ["O", 0.9284, 0.9923, 0.4958], ["O", 0.1542, 0.6653, 0.7654], ["O", 0.25, 0.7518, 0.4718], ["O", 0.9814, 0.6712, 0.4751], ["Sc", 0.7178, 0.1235, 0.6355], ["Sc", 0.7812, 0.1086, 0.5379], ["O", 0.8593, 0.6674, 0.5816], ["O", 0.6427, 0.476, 0.5779], ["Sc", 0.9869, 0.9558, 0.6457], ["O", 0.8705, 0.649, 0.7148], ["O", 0.2598, 0.2196, 0.9744], ["Sc", 0.6808, 0.1894, 0.8118], ["O", 0.3461, 0.8697, 0.8673], ["O", 0.6203, 0.4659, 0.7193], ["O", 0.0314, 0.4381, 0.5934], ["Sc", 0.8598, 0.4281, 0.5572], ["O", 0.4488, 0.6539, 0.9757], ["Sc", 0.4846, 0.9201, 0.7234], ["O", 0.8758, 0.1144, 0.8162], ["O", 0.7838, 0.5445, 0.5011], ["O", 0.4148, 0.5979, 0.7787], ["Sc", 0.9261, 0.1154, 0.7395]]}, "definitions": "The barrier for holes is the channel's valence edge less the insulator's, and that for electrons is the insulator's conduction edge less the channel's. By our own rule, the glass's valence edge passes over one filled level for every 20 anions, which in oxides usually puts it 0.2 to 0.7 eV under the highest, and with nitrogen can put it further. Its conduction edge passes over up to as many empty levels that are spread over fewer than ten atoms.", "run_times": ["r²SCAN and HSE06 on the channel's crystal in our DFT code (8 atoms): 9 s on 16 vCPUs (AMD EPYC).", "melt, quench and vibrations of the glass with PET-MAD, 6 runs (107 atoms): 1,843 to 2,151 s each on 4 vCPUs (AMD EPYC).", "r²SCAN relaxation of the glass in our DFT code, 6 runs (107 atoms): 164 to 900 s each on 16 vCPUs (AMD EPYC, Intel Xeon).", "levels of the glass in our DFT code, once with HSE06 and twice with dielectric-dependent PBE0, 6 runs (107 atoms): 231 to 603 s each on 16 vCPUs (AMD EPYC, Intel Xeon).", "melt and quench of the insulator on the channel with PET-MAD, 10 runs (234 atoms): 559 to 1,504 s each on 16 vCPUs (AMD EPYC, Intel Xeon).", "r²SCAN relaxation of the stack in our DFT code, 10 runs (234 atoms): 95 to 248 s each on 16 vCPUs (AMD EPYC, Intel Xeon)."]}